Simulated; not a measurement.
{"formula": "Nb2Cu", "space_group": "P4/nmm", "property": "orbital make-up of the electronic states", "method": {"name": "r²SCAN, with Löwdin's projections of the states", "program": "our DFT code", "known_error": "In our tests on 61 crystals, our DFT code and VASP agreed within 0.05 eV on a centre and 1 point on a share nine times in ten, but another choice of orbitals often changes a share by 10 to 60% of itself, and typically moves a centre by 0.1 eV, or by 0.3 for an early metal's d and 0.7 for a metal's p."}, "notes": ["Our DFT code projects the states on free atoms' orbitals, made orthogonal by Löwdin's method, and our own script averages over energy, so counts and shares are approximate.", "A shell's centre is the mean energy of the middle 80% of its filled states, over all its element's atoms, and its marks are the means around their 10% and 90% points. Its count includes its share of the bonds, so a formally empty shell has one too.", "Energies are from the Fermi level, and states are counted down to −12 eV, or −17 for Nb 4d. A shell may have gaps between its marks, so its centre is a mean and needn't be a level. Weight in a distant band can pull a mark far out, and the centre too.", "Densities of states are of both spins, and are converged to about 5%, except beside narrow peaks and in dips. Those at the Fermi level are averaged over about 0.1 eV, so beside a steep edge they take in its tail.", "The rest of the states lies in shells that aren't named, such as most elements' outer s, or in no orbital, as between the atoms. Most metals' empty p shells aren't projected on, so their neighbours' counts and shares take in part of that weight."], "structure": {"origin_choice": 2, "cell": {"a": 3.267, "c": 9.041}, "sites": [["Nb", "2c", 0.25, 0.25, 0.0891], ["Nb", "2c", 0.25, 0.25, 0.7269], ["Cu", "2c", 0.25, 0.25, 0.4321]], "relaxed_in": "r²SCAN", "starting_structure": "a calculated one from the Alexandria database"}, "values": {"filled_shells": {"Nb 4d": {"electrons_per_atom": 4.3, "centre_eV": -1.95, "lower_mark_eV": -4.0, "upper_mark_eV": -0.4}, "Cu 3d": {"electrons_per_atom": 9.6, "centre_eV": -3.53, "lower_mark_eV": -4.5, "upper_mark_eV": -2.5}}, "states_at_the_fermi_level_per_eV_per_atom": 0.7, "mean_states_per_eV_per_atom_in_ranges_from_the_fermi_level": {"−1.5 to 0 eV": 0.96, "−0.3 to 0 eV": 0.81, "0 to 0.3 eV": 0.65, "0 to 1.5 eV": 0.71}, "shares_at_the_fermi_level_percent": {"Nb 4d": 78, "Cu 3d": 4, "the rest": 18}, "states_at_the_fermi_level_per_eV_per_atom_of_its_element": {"Nb 4d": 0.82, "Cu 3d": 0.089}}, "ground_state": {"method": "r²SCAN", "program": "our DFT code", "energy_above_hull_meV_per_atom": 57, "magnetic_order": "none"}, "notes_on_the_results": {"notes": ["Within 1.5 eV of the Fermi level the density of states, per eV and atom and averaged over about 0.1 eV, is highest (1.30) at +0.70 eV. It stays above half of that from +0.53 to +1.03 eV. Within 1.5 eV of the Fermi level it is lowest (0.38) at +1.25 eV.", "The remaining notes are on the crystal's structure and ground state.", "Another structure of this formula, one from Alexandria in space group Fmmm, lies 16 meV per atom below the crystal."]}, "run_times": {"this_property": ["Our DFT code, r²SCAN single point with density of states (6 atoms, 484 k-points, 3,200-point k-mesh for the density of states): 49 s on 4 vCPUs (Intel Xeon)."]}}